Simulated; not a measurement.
{"formula": "PrP3O9", "space_group": "C222_1", "property": "surface energy and band edges", "of": {"face": "(0 1 0)", "termination": "2 O, with 2 P at 1.45 Å beneath it as cut"}, "method": {"name": "r²SCAN on a slab, with HSE06 for the band edges that are marked so", "program": "our DFT code", "known_error": "In our tests on ten faces, ionisation energies were on average 0.4 eV off in HSE06 and 0.8 in r²SCAN, and up to 1.1 and 1.7 too low (MgO), and seven faces' affinities 0.3 and 0.4 eV off on average, and up to 0.9 and 1.2; the surface energy is untested."}, "notes": ["The band edges are the crystal's own, and leave out the face's states in the gap.", "The cut isn't flat, but goes round some atoms.", "The cut breaks 6.3 Pr–O (2.41 Å) bonds per nm², for the two new faces together.", "The band edges leave out the 4f levels of Pr, which may really lie in the gap and set the ionisation energy or the affinity.", "The slab is bare and stoichiometric. A learned potential (PET-OMat) chose its cut and starting positions, from which r²SCAN relaxed it, with its middle held. A reconstruction may have been missed.", "The remaining notes are on the crystal's structure and ground state.", "Pr is calculated as trivalent, with its 4f electrons held in the core, so their moment and levels are left out. Its PAW file is pslibrary's, regenerated with an added f projector that was set by agreement with VASP.", "Pr's filled 4f level can really lie above the anions' bands, and narrow the gap greatly.", "The gap in r²SCAN is usually too narrow, unless a real 4f level lies inside it."], "caution": "Some of these results are doubtful; see the notes after them.", "values": {"surface_energy_J_per_m2": 0.73, "ionisation_energy_eV": 10.41, "electron_affinity_eV": 4.12, "ionisation_energy_hse06_eV": 11.31, "electron_affinity_hse06_eV": 3.84, "gap_at_face_eV": 4.79, "filled_surface_states_above_valence_top_eV": 1.34, "empty_surface_states_below_conduction_bottom_eV": 0.15, "tensile_surface_stress_averaged_over_directions_N_per_m": 1.5, "outer_atoms_move_out_from_slab_middle_A": {"O": 0.04}}, "structure": {"cell": {"a": 8.601, "b": 11.269, "c": 7.361}, "sites": [["Pr", "4a", 0.1241, 0, 0], ["P", "4a", 0.7482, 0, 0], ["P", "8c", 0.009, 0.3259, 0.5475], ["O", "4b", 0, 0.6233, 0.25], ["O", "8c", 0.0213, 0.1968, 0.9583], ["O", "8c", 0.1387, 0.3914, 0.0421], ["O", "8c", 0.1527, 0.3731, 0.4631], ["O", "8c", 0.1539, 0.0196, 0.3333]], "relaxed_in": "r²SCAN", "starting_structure": "a measured one from the Crystallography Open Database", "slab": {"atoms": 78, "thickness_A": 16.9, "surface_cell": {"a": 7.36, "b": 8.6, "gamma": 90.0}}}, "ground_state": {"method": "r²SCAN", "program": "our DFT code", "energy_above_hull_meV_per_atom": 0, "magnetic_order_without_4f_moments": "none"}, "notes_on_the_results": {"notes": ["The gap is wider than any in our tests, so the band edges may be off by more than in those.", "The remaining notes are on the crystal's structure and ground state.", "Learned potentials relaxed some other structures of this formula and put them higher, and DFT didn't calculate them, so one may still be lower."]}, "run_times": {"this_property": ["The learned potential PET-OMat, first guess at the structure, which DFT may not use (26 atoms): 14 s on 4 vCPUs (Intel Xeon).", "The learned potential PET-OMat, screening and relaxations of candidate slabs, 4 runs: from 7.5 min (at most 200 atoms, 1 face) to 14 min (at most 128 atoms, 12 faces) on 16 vCPUs (AMD EPYC), summing to 39 min.", "Our DFT code, r²SCAN relaxation in a fixed cell, 7 runs (cell with vacuum): from 31 s (52 atoms, 6 k-points, 7 steps) to 5.7 min (156 atoms, 6 k-points, 16 steps) on 16 vCPUs (AMD EPYC), summing to 13 min.", "Our DFT code, r²SCAN single point, 13 runs: from 17 s (52 atoms, 9 k-points, cell with vacuum) to 8.4 min (156 atoms, 32 k-points, cell with vacuum) on 16 vCPUs (AMD EPYC), summing to 18 min.", "Our DFT code, r²SCAN single point, 5 runs: from 18 s (26 atoms, 36 k-points) to 38 s (52 atoms, 4 k-points, cell with vacuum) on 4 vCPUs (AMD EPYC), summing to 2.2 min.", "Our DFT code, r²SCAN single point with band energies, 3 runs (cell with vacuum): from 41 s (78 atoms, 9 k-points, bands at 16 k-points) to 3.7 min (156 atoms, 6 k-points, bands at 17 k-points) on 16 vCPUs (AMD EPYC), summing to 5.3 min.", "Our DFT code, r²SCAN single point with band energies (26 atoms, 3×3×3 k-mesh, bands at 1 k-point): 14 s on 4 vCPUs (AMD EPYC).", "Our DFT code, HSE06 single point with band energies (26 atoms, 3×3×3 k-mesh, bands at 4 k-points): 2.1 min on 16 vCPUs (AMD EPYC).", "Our DFT code, HSE06 single point, 3 runs (cell with vacuum): from 10 min (52 atoms, 4 k-points) to 23 min (104 atoms, 2 k-points) on 16 vCPUs (AMD EPYC), summing to 46 min.", "Together these used 33 vCPU-hours.", "These runs were for 4 cuts of its faces together."]}}